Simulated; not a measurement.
{"formula": "Cu2CdSiS4", "space_group": "Pmn2_1", "property": "core-level shift in X-ray photoemission", "of": {"line": "Cd 3d", "reference": "cadmium, in space group 194"}, "method": {"name": "r²SCAN without spin–orbit coupling, with a core electron taken out of one atom in a supercell of 32 atoms, and the valence electrons relaxed (ΔSCF). Our own script subtracts the reference crystal's result", "program": "VASP 6.6.1, with our DFT code and pydefect 0.10.1 for a charged supercell's images", "known_error": "In our tests on 31 lines of mostly covalent crystals with a gap and no oxygen or halogen, it missed the measured shifts by 0.3 eV on average, usually too high, and by about 0.9 in diamond, AlN and ZnS, while in ionic oxides most shifts were about 1 eV too high."}, "notes": ["The hole leaves the supercell charged. The screening part includes a correction of +0.36 eV for its periodic images, with the electrons' permittivity of 6.6 to 7.0 that our DFT code gives in r²SCAN.", "Counted from the valence band's top, as the known error's measurements of such crystals are too, a shift tells as much of that top as of the atom's charge. Counted from the Fermi level, as most spectra are, the line would lie higher by up to that top's real distance from the conduction band. The top is r²SCAN's, whose error differs between kinds of state, so a small shift between two crystals with unlike tops may be the functional's.", "A positive shift is a higher binding energy than the reference's. The initial-state part is from the level's depth in the ground state, and the screening part is positive where the hole is screened less well than in the reference. Satellites, vibrations and surfaces are left out.", "The level's depth is from the crystal's own cell, and the screening part from two runs of the supercell with the same settings, with the hole and without. There the hole's atom is a species of its own, and the others may have softer PAW files.", "The reference was calculated at its measured structure.", "The remaining notes are on the crystal's structure and ground state.", "r²SCAN puts Cu's and Ag's filled d levels too high, so such a compound's gap is typically 0.6 to 1.1 eV too narrow, and can close."], "values": {"binding_energy_from_the_valence_band_top_eV": 405.32, "binding_energy_shift_eV": 0.12, "initial_state_part_eV": -0.88, "screening_part_eV": 1.01, "counted_from": "the valence band's top", "reference_counted_from": "the Fermi level"}, "structure": {"cell": {"a": 7.61, "b": 6.439, "c": 6.241}, "sites": [["Cu", "4b", 0.2485, 0.1752, 0], ["Cd", "2a", 0, 0.3469, 0.4969], ["Si", "2a", 0, 0.6809, 0.9934], ["S", "2a", 0, 0.3589, 0.9041], ["S", "2a", 0, 0.7086, 0.3359], ["S", "4b", 0.2238, 0.8405, 0.8653]], "relaxed_in": "r²SCAN", "starting_structure": "a calculated one from the Materials Project"}, "ground_state": {"method": "r²SCAN", "program": "our DFT code", "energy_above_hull_meV_per_atom": 0, "magnetic_order": "none"}, "run_times": {"this_property": ["Our DFT code, r²SCAN DFPT permittivity and Born charges with their ground state (16 atoms, 72 k-points, 640-point k-mesh for the field's response in a reduced basis): 2.9 min on 16 vCPUs (AMD EPYC).", "pydefect, image-charge correction: 1 s on 4 vCPUs (AMD EPYC).", "Its runs, timed or not, include those on its reference."]}}